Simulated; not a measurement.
{"formula": "La2PdGa10", "space_group": "I4/mmm", "property": "surface energy and work function", "of": {"face": "(1 0 1)", "termination": "Ga, with Ga at 0.23 Å, Ga at 0.64 Å, Ga at 0.87 Å and La at 1.33 Å beneath it as cut"}, "method": {"name": "r²SCAN on a slab", "program": "dft", "known_error": "In our r²SCAN tests, work functions were 0.2 eV too low on average and up to 0.7 (37 faces of 16 crystals), and five elements' mean surface energies within 21% of measurement; compounds' are untested."}, "notes": ["The surface stress is rough: in our test on one face of a metal, it went from 0.8 to 1.9 N/m with the mesh and the thickness.", "The cut breaks 20.6 La–Ga (3.30 to 3.52 Å), 18.9 Ga–Ga (2.60 to 3.12 Å) and 3.4 Pd–Ga (2.58 Å) bonds per nm², for the two new faces together.", "The slab is bare and stoichiometric. A learned potential (PET-OMat) chose its cut and starting positions, from which r²SCAN relaxed it. A reconstruction may have been missed, and no other thickness was tried."], "values": {"surface_energy_J_per_m2": 0.93, "work_function_eV": 4.16, "tensile_surface_stress_averaged_over_directions_N_per_m": 2.0, "outer_atoms_move_out_from_slab_middle_A": {"Ga": -0.09}}, "structure": {"cell": {"a": 4.416, "c": 26.056}, "sites": [["La", "4e", 0, 0, 0.1448], ["Pd", "2a", 0, 0, 0], ["Ga", "4d", 0, 0.5, 0.25], ["Ga", "4e", 0, 0, 0.3025], ["Ga", "4e", 0, 0, 0.3961], ["Ga", "8g", 0, 0.5, 0.0509]], "relaxed_in": "r²SCAN", "starting_structure": "a calculated one, made by putting other elements into a structure from the Materials Project or the Crystallography Open Database and relaxing it with the learned potential PET-OMat", "slab": {"atoms": 39, "thickness_A": 13.1, "surface_cell": {"a": 4.42, "b": 13.4, "gamma": 99.5}}}, "ground_state": {"method": "r²SCAN", "program": "dft", "energy_above_hull_meV_per_atom": 0, "magnetic_order": "none"}, "notes_on_the_results": {"notes": ["Another cut of this face gives 0.92 J/m², as the mean of its two sides.", "Another cut of this face gives 0.93 J/m², as the mean of its two sides."]}, "run_times": {"this_property": ["The learned potential PET-OMat, first guess at the structure, which DFT may not use (13 atoms): 10 s on 4 vCPUs (AMD EPYC).", "The learned potential PET-OMat, screening and relaxations of candidate slabs, 4 runs: from 59 s (at most 112 atoms, 1 face) to 7.3 min (at most 112 atoms, 13 faces) on 16 vCPUs, summing to 11 min.", "r²SCAN relaxation in a fixed cell, 6 runs (cell with vacuum): from 55 s (13 atoms, 81 k-points, 6 steps) to 6.9 min (78 atoms, 18 k-points, 6 steps) on 16 vCPUs (Intel Xeon), summing to 18 min.", "r²SCAN single point, 11 runs: from 22 s (13 atoms, 169 k-points, cell with vacuum) to 3.5 min (39 atoms, 65 k-points, cell with vacuum) on 16 vCPUs, summing to 22 min.", "Together these used 14 vCPU-hours.", "These runs were for 6 cuts of its faces together."]}}